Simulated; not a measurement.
{"formula": "BaGdZn3GaO7", "space_group": "P6_3mc", "property": "surface energy and band edges", "of": {"face": "(1 0 -1 2)", "terminations": ["half a plane of O, with O at 0.62 Å, BaZn at 0.77 Å, half a plane of Ga at 1.36 Å and 4 O at 1.72 Å beneath it as cut", "half a plane of Ga, with 2 O at 0.15 Å, 2 Zn at 1.25 Å, half a plane of O at 1.36 Å and O at 1.48 Å beneath it as cut"]}, "method": {"name": "r²SCAN on a slab", "program": "dft"}, "notes": ["The cut isn't flat, but goes round some atoms.", "The slab's two sides differ, so its energy and stress are their means, and any pair of numbers is in the order of the terminations.", "The slab is bare and stoichiometric. A learned potential (PET-OMat, with Tb for Gd) chose its cut.", "The remaining notes are on the crystal's structure and ground state.", "The gap in r²SCAN is typically 20 to 30% too narrow, by our tests.", "r²SCAN can choose the wrong magnetic order, or give one to a crystal that really has none."], "caution": "Some of these results are doubtful; see the notes after them.", "values": {"mean_surface_energy_J_per_m2": null, "ionisation_energy_eV": null, "electron_affinity_eV": null}, "structure": {"cell": {"a": 6.368, "c": 10.38}, "sites": [["Ba", "2b", "1/3", "2/3", 0], ["Gd", "2b", "1/3", "2/3", 0.3469], ["Zn", "6c", 0.1701, 0.8299, 0.6614], ["Ga", "2a", 0, 0, 0.4113], ["O", "2a", 0, 0, 0.2311], ["O", "6c", 0.1573, 0.8427, 0.4704], ["O", "6c", 0.4935, 0.5065, 0.2088]], "relaxed_in": "r²SCAN", "starting_structure": "a calculated one from the Open Quantum Materials Database", "slab": {"atoms": 130, "thickness_A": 18.9, "surface_cell": {"a": 6.37, "b": 15.15, "gamma": 90.0}}}, "ground_state": {"method": "r²SCAN", "program": "dft", "energy_above_hull_meV_per_atom": 0, "magnetic_order": "ferromagnetic", "kind_of_order_is_decided_in_this_method": false}, "notes_on_the_results": {"notes": ["As cut, the slab has an electric field inside, from a polar cut or from charge that passes between its sides, and it wasn't relaxed. Another termination of this face needn't have one. Such a field tilts a slab's levels, and makes its energy depend on its thickness. So its figures are unreliable, and none is given as a value.", "The cut breaks 7.3 Zn–O (1.92 to 2.01 Å), 6.2 Ba–O (2.80 to 3.20 Å), 2.1 Gd–O (2.28 to 2.33 Å) and 1.0 Ga–O (1.84 Å) bonds per nm², besides 4.1 Ba–O (3.58 Å) contacts, for the two new faces together.", "The remaining notes are on the crystal's structure and ground state.", "The magnetic order is undecided, since the lowest states are too close to rank with confidence.", "The gap depends on the order: in r²SCAN and on the same k-points, another state, with opposed spins and no net moment, has a gap that is 0.06 eV wider."], "on_the_method": {"known_error": "None applies, since it gives no value."}}, "run_times": {"this_property": ["The learned potential PET-OMat, first guess at the structure, which DFT may not use (26 atoms): 11 s on 4 vCPUs (AMD EPYC).", "The learned potential PET-OMat, screening and relaxations of candidate slabs, 7 runs: from 10 s (at most 96 atoms) to 9.5 min (at most 200 atoms, 8 faces) on 16 vCPUs (AMD EPYC), summing to 27 min.", "r²SCAN single point, 13 runs (spin-polarised): from 90 s (52 atoms, 4 k-points, cell with vacuum) to 2.7 h (130 atoms, 8 k-points, cell with vacuum) on 16 vCPUs, summing to 8.3 h.", "r²SCAN single point, 5 runs (26 atoms, spin-polarised): from 2.6 min (48 k-points) to 5.6 min (56 k-points) on 4 vCPUs, summing to 23 min.", "r²SCAN single point, 3 runs (130 atoms, spin-polarised, cell with vacuum): from 51 min to 81 min (both of those: 45 k-points) on 32 vCPUs, summing to 3.3 h.", "r²SCAN relaxation in a fixed cell, 3 runs (spin-polarised, cell with vacuum): from 7.6 min (52 atoms, 6 k-points, 5 steps) to 52 min (78 atoms, 6 k-points, 8 steps) on 16 vCPUs, summing to 1.7 h.", "r²SCAN relaxation in a fixed cell (156 atoms, 4 k-points, spin-polarised, cell with vacuum, 11 steps): 47 min on 32 vCPUs (AMD EPYC).", "r²SCAN single point with band energies (78 atoms, 8 k-points, bands at 14 k-points, spin-polarised, cell with vacuum): 25 min on 16 vCPUs (Intel Xeon).", "r²SCAN single point with band energies (26 atoms, 32 k-points, bands at 1 k-point, spin-polarised): 1.9 min on 4 vCPUs (Intel Xeon).", "r²SCAN single point with band energies (156 atoms, 4 k-points, bands at 12 k-points, spin-polarised, cell with vacuum): 20 min on 32 vCPUs (AMD EPYC).", "HSE06 single point, 2 runs (spin-polarised): 4.1 min (26 atoms, 32 k-points) and 1.7 h (52 atoms, 4 k-points, cell with vacuum) on 16 vCPUs.", "Together these used 345 vCPU-hours.", "These runs were for 6 cuts of its faces together."]}}